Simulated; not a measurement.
{"reaction": "[Ir(NH₃)₆]⁴⁺ + e⁻ ⇌ [Ir(NH₃)₆]³⁺", "what": "Reduction of Ir(IV) with 6 × ammonia, at a net charge of +4, to Ir(III), with no proton", "ligand": {"name": "ammonia", "as_a_neutral_molecule": "NH₃", "SMILES_without_its_movable_protons,_and_with_its_donors_numbered": "[NH3:1]"}, "about": "An equilibrium in water at 25 °C and infinite dilution, of the sort that decides what wet etches, cleans and polishes dissolve and keep in solution. A complex here has one central atom, and is given in its lowest form found, with whatever number of bound waters that has. Ions and ligands are crossed to fill series, so many of these species would really precipitate, polymerise or react further, or form too slowly to be seen, and none of that is considered.", "series": ["Reduction of M(IV) with 6 × ammonia, at a net charge of +4, to M(III), with no proton", "Reduction of Ir(IV) with 6 × L, at a net charge of +4, to Ir(III), with no proton", "Reduction of Ir(IV) with n × ammonia, at a net charge of +4, to Ir(III), with no proton", "Reduction of Ir(IV) with 6 × ammonia, at a net charge of q, to Ir(III), with no proton"], "method": {"solvent": "There are two models of the water, both inside a continuum. The fuller one gives each solute 12 explicit outer waters, beyond any that are bound to its centre. The other has no outer waters. The continuum has no hydrogen bonds, and hydrates small or highly charged ions too weakly, so without outer waters a reaction that neutralises charge is often too favourable by many powers of ten.", "structures": "The learned potential OrbMol-v2, with a cheap continuum and corrections from DFT, searched the number of bound waters, the donors, the protons' places, the shape and the conformation. The lowest forms were then relaxed in B3LYP-D4 by PySCF, in C-PCM water with SMD's radii, with def2-SVP on H to F, def2-TZVP on heavier atoms (less the main groups' f functions), and diffuse functions on N, chalcogens and halogens. They were ranked by their free energy in ωB97M-V, the main method, less 8 kJ/mol for each bound water, which is our estimate of its gain from outer waters. The lowest was given outer waters, as were any close second and any likely form with one or two more bound waters, which may last only among outer ones. The lowest of those was then taken, by that method and the potential's vibrations, or by DFT's own where those were in doubt. It's used in every method. The model with no outer waters uses the form from which that cluster was begun, which needn't be its own lowest. Except under its clusters, a species is described below as it is with no outer waters.", "outer_waters": "The learned potential searched about 250 arrangements of the outer waters on that form, and B3LYP-D4 relaxed the whole of the likeliest cluster in which the solute keeps its protons and ligands. Its vibrations are from one-sided differences of DFT's forces, less the potential's estimate of their anharmonic error. A solute X has the chemical potential of X(H₂O)₁₂, less that of (H₂O)₁₂ at a twelfth of the liquid's concentration. One minimum so stands for the liquid's many arrangements. Bound waters may come off as it relaxes, which leaves more than 12 outer ones, and those further ones are subtracted at water's own chemical potential. The solute's conformation isn't searched again among the waters, so it may keep an inner hydrogen bond that they would really open. A free ligand, or an ion with only water's ligands, usually has the mean of two or three independent searches. Any CCSD(T) value with outer waters is ωB97M-V's, plus what CCSD(T) changes in the reaction without them, in which each proton is for this counted as H₃O⁺ less H₂O. There is none if a species has another form among the waters.", "free_energies": "All methods share the terms for nuclear motion: a rigid rotor with B3LYP-D4's unscaled harmonic vibrations, from differences of its forces, with Grimme's free-rotor entropy for modes under about 100 cm⁻¹. Small imaginary wavenumbers, which waters' nearly free turns often give, count as real. The terms include the spin's multiplicity and the symmetry number, which for a complex and its clusters is that of its donors on the nearest ideal polyhedron, halved if it's chiral and its ligand isn't. A linear complex has the whole molecule's, if that is larger. Other forms, conformers and orbital degeneracy aren't counted. Solutes are at 1 mol/L, and water is the pure liquid.", "energies": "Final energies are single points by PySCF, in the def2-TZVPD basis with density fitting, in SMD's continuum of water at 25 °C, with SMD18's radii for Br and I and at least 2 Å for each metal. Elements past Kr have def2's scalar-relativistic core potentials, and there is no other relativity, no spin–orbit coupling and no counterpoise correction. The second continuum is C-PCM, with 1.2 times the van der Waals radii (1.32 Å for H, and at least 2.4 Å for metals) and no surface tensions. The values in a vacuum are on the same structures. There most ions with two or more negative charges don't bind their last electrons, which only the basis holds in. Open shells are unrestricted. Several fillings of the centre's open shell were tried where its levels lie close.", "water": "With outer waters, a water molecule's chemical potential is the step from (H₂O)₁₂ to (H₂O)₁₃, by the means of about 16 searches of each. Without them, it's that of one molecule in the continuum, at 55.34 mol/L.", "protons": "With outer waters, the proton's chemical potential is calculated, as the step from (H₂O)₁₂ to H⁺(H₂O)₁₂. Without them it isn't calculated: its hydration free energy is −1112.5 kJ/mol, which Tissandier and colleagues derived from measurements (as given by Kelly, Cramer and Truhlar, J. Phys. Chem. B 111, 408).", "electrons": "The electron is at the standard hydrogen electrode, with H₂ gas at 1 bar calculated in the same method.", "properties": "Charges, spins and Wiberg's bond orders are of ωB97M-V's orbitals in SMD, in intrinsic atomic orbitals that are built on the free atoms' Hartree–Fock orbitals. The frontier levels are that calculation's too, where the lowest empty one is often a diffuse state, and the dipole is about the centre of mass.", "tests": "Of 464 species that were searched again with twice the starts, 13 came out over 14 kJ/mol lower with outer waters, which is 2.5 powers of ten in a constant, and 13 as much higher. The largest fall was 25 kJ/mol. Of 925 searches of outer waters on ions that had several, 1 ended over 25 kJ/mol above their middle one, or the lower of two. Such a stray is left out, but wouldn't be noticed in a complex with a ligand, which nearly always has only one. In 189 reactions with no outer waters, ωB97M-V/def2-QZVPPD was 2.9 kJ/mol from the main method on average (4.2% of their free energies' mean size). In 189 reactions with no outer waters, ωB97M-V by Psi4 was 0.9 kJ/mol from the main method on average (1.3% of their free energies' mean size).", "runs": "The runs below include those on rival forms, whose warnings needn't apply to the forms that are used."}, "results": [{"model": "with 12 outer waters", "equation": "[Ir(NH₃)₆]⁴⁺ + e⁻ ⇌ [Ir(NH₃)₆]³⁺", "known_error": "Against 76 potentials that were measured, or follow from measured constants, ωB97M-V's values with 12 outer waters were 0.20 V off on average (34% of their mean size), with a mean error of +0.12. The other methods' average misses were: PBE0-D3(BJ) 0.19, r²SCAN-D4 0.31, CCSD(T) 0.08 (on 12). Between like-charged cases that differ only in the ion or the ligand, the 104 changes were off by 35% of their measured mean size, and 96% of the 83 of 0.2 V or more had the right sign. Within one oxidation state, the 46 changes were off by 14% of their measured mean size, and 100% of the 35 of 0.2 V or more had the right sign. The check of ωB97M-V, whose marks were 0.3 V, 50% and 85%, was passed. For the 5 with this ligand, the mean error was +0.09, with a standard deviation of 0.03. Too few have this case's charges or this ion to give an error for those.", "scatter": "Independent searches of one solute's outer waters scatter by about 6 kJ/mol, which here is a standard deviation of about 0.08 in the value.", "standard potential against the hydrogen electrode, in V": {"ωB97M-V": 2.61, "PBE0-D3(BJ)": 2.47, "r²SCAN-D4": 2.26}, "agreement": "The 3 methods agree in sign, and span 0.35, or 13% of ωB97M-V's value. They share the structures and the model of the water, whose errors aren't in that spread."}, {"model": "with no outer waters", "equation": "[Ir(NH₃)₆]⁴⁺ + e⁻ ⇌ [Ir(NH₃)₆]³⁺", "known_error": "Against 76 potentials that were measured, or follow from measured constants, ωB97M-V's values with no outer waters were 0.47 V off on average (83% of their mean size), with a mean error of +0.43. The other methods' average misses were: PBE0-D3(BJ) 0.36, r²SCAN-D4 0.27, LC-ωPBE-D3(BJ) 0.44, CCSD(T) 0.29 (on 12). Between like-charged cases that differ only in the ion or the ligand, the 104 changes were off by 29% of their measured mean size, and 99% of the 83 of 0.2 V or more had the right sign. Within one oxidation state, the 46 changes were off by 18% of their measured mean size, and 100% of the 35 of 0.2 V or more had the right sign. The check of ωB97M-V, whose marks were 0.3 V, 50% and 85%, was missed. For the 5 with this ligand, the mean error was +0.44, with a standard deviation of 0.12. Too few have this case's charges or this ion to give an error for those.", "standard potential against the hydrogen electrode, in V": {"ωB97M-V": 3.15, "PBE0-D3(BJ)": 2.86, "r²SCAN-D4": 2.66, "LC-ωPBE-D3(BJ)": 2.86}, "agreement": "The 4 methods agree in sign, and span 0.49, or 16% of ωB97M-V's value. They share the structures and the model of the water, whose errors aren't in that spread.", "in_another_continuum": {"ωB97M-V in C-PCM": 3.41}}], "free_energy's_parts_kJ_per_mol, with H₂ as the reductant": {"ωB97M-V energy in a vacuum": -605.5, "ωB97M-V SMD solvation": 1427.7, "the protons' cited hydration": -1112.5, "B3LYP-D4 nuclear motion, with spin and symmetry": -13.4, "total with no outer waters": -303.7, "ωB97M-V change to the model with outer waters": 51.9, "total with 12 outer waters": -251.9}, "species": [{"species": "[Ir(NH₃)₆]⁴⁺", "spin": "doublet", "spins_tried": ["doublet"], "ωB97M-V_⟨S²⟩": 0.753, "coordination_number": 6, "shape": "octahedral", "bonds_to_the_centre": [{"donor": "NH₃", "B3LYP-D4_lengths_Å": [2.089, 2.09, 2.093, 2.094, 2.096, 2.097], "ωB97M-V_bond_orders": [0.48, 0.47, 0.47, 0.47, 0.47, 0.47]}], "ωB97M-V_charges_e": {"Ir": 1.62, "NH₃, on average": 0.4}, "ωB97M-V_spin_on_the_centre": 1.01, "most_positive_proton": {"on": "N", "ωB97M-V_charge_e": 0.38, "B3LYP-D4_bond_length_Å": 1.031}, "ωB97M-V_levels_eV": {"highest filled": -12.611, "lowest empty": -4.372}, "ωB97M-V_dipole_D": 0.22, "ωB97M-V_SMD_solvation_energy_kJ_per_mol": -3222.0, "B3LYP-D4_zero_point_energy_kJ_per_mol": 627.3, "B3LYP-D4_symmetric_stretch_of_the_bonds_to_the_centre_cm⁻¹": 543, "symmetry_number": 24, "searched": {"relaxations by the learned potential": 528, "constitutions ranked by DFT": 4, "forms that DFT began to relax": 11}, "B3LYP-D4_harmonic_wavenumbers_cm⁻¹": "46i 13i 52 89 98 109 143 157 187 214 227 231 236 261 271 483 488 492 495 503 543 800 803 816 822 826 830 835 862 867 874 891 898 1366 1367 1380 1386 1390 1404 1542 1547 1560 1563 1565 1568 1571 1574 1576 1579 1584 1589 3378 3383 3394 3396 3397 3408 3478 3480 3485 3488 3490 3492 3501 3502 3504 3507 3508 3510", "B3LYP-D4_atoms_Å": "Ir 0.000 0.000 0.000; N 0.372 -1.840 0.926; H -0.165 -1.959 1.795; H 1.362 -1.992 1.158; H 0.100 -2.622 0.313; N 2.002 0.510 0.355; H 2.270 1.410 -0.066; H 2.221 0.569 1.358; H 2.643 -0.194 -0.038; N -0.547 0.841 1.833; H -0.082 1.751 1.975; H -1.556 1.025 1.904; H -0.282 0.258 2.638; N -0.416 1.837 -0.914; H 0.179 2.588 -0.535; H -1.388 2.135 -0.762; H -0.257 1.834 -1.930; N -1.964 -0.604 -0.380; H -2.447 -0.016 -1.071; H -2.545 -0.625 0.469; H -1.982 -1.563 -0.759; N 0.624 -0.741 -1.859; H -0.158 -0.926 -2.502; H 1.165 -1.612 -1.782; H 1.235 -0.064 -2.338", "its_clusters_with_outer_waters": [{"hydrogen_bonds_given_to_the_outer_waters": 16, "hydrogen_bonds_taken_from_them": 0, "ωB97M-V_charge_on_them_e": 0.71, "B3LYP-D4_bonds_to_the_centre_Å": {"NH₃": [2.082, 2.083, 2.084, 2.084, 2.092, 2.099]}, "ωB97M-V_chemical_potential_less_that_with_no_outer_waters_kJ_per_mol": -44.4}], "the_first_cluster's_B3LYP-D4_atoms_Å": "Ir 0.000 0.000 0.000; N 0.752 -1.849 0.595; H 1.291 -1.733 1.475; H 1.387 -2.248 -0.118; H 0.008 -2.537 0.795; N 1.927 0.829 0.056; H 1.913 1.836 -0.133; H 2.403 0.722 0.967; H 2.575 0.405 -0.633; N -0.334 0.486 1.998; H -0.343 1.512 2.145; H -1.219 0.113 2.357; H 0.422 0.075 2.586; N -0.716 1.851 -0.636; H -0.755 2.514 0.165; H -1.669 1.815 -1.044; H -0.088 2.249 -1.351; N -1.926 -0.813 -0.052; H -2.247 -0.930 -1.027; H -2.615 -0.195 0.410; H -1.970 -1.741 0.399; N 0.303 -0.442 -2.012; H -0.591 -0.629 -2.498; H 0.915 -1.275 -2.117; H 0.759 0.352 -2.490; O 1.244 2.207 -2.832; H 2.160 2.484 -2.673; H 1.010 2.597 -3.688; O 5.745 -0.743 0.654; H 5.940 -1.664 0.894; H 6.613 -0.312 0.594; O 1.825 -1.013 3.137; H 2.658 -0.508 2.964; H 1.934 -1.456 3.991; O 3.872 0.502 2.270; H 4.604 0.077 1.765; H 4.285 1.183 2.821; O -3.957 1.082 0.923; H -4.821 0.725 1.176; H -3.818 1.870 1.498; O 4.047 -0.455 -1.510; H 4.507 -0.084 -2.277; H 4.730 -0.563 -0.807; O 2.298 -2.498 -1.762; H 3.051 -1.856 -1.756; H 2.576 -3.254 -2.300; O -2.465 -0.509 -2.958; H -2.941 0.297 -2.651; H -3.107 -1.030 -3.462; O -1.634 -3.454 1.195; H -1.874 -3.620 2.120; H -1.878 -4.265 0.721; O -3.443 1.702 -1.683; H -3.914 2.482 -2.011; H -3.788 1.528 -0.773; O -0.783 3.318 1.823; H -0.307 4.133 2.039; H -1.719 3.455 2.101; O -3.461 3.345 2.451; H -3.666 3.261 3.396; H -3.974 4.113 2.151"}, {"species": "[Ir(NH₃)₆]³⁺", "spin": "singlet", "spins_tried": ["singlet"], "coordination_number": 6, "shape": "octahedral", "bonds_to_the_centre": [{"donor": "NH₃", "B3LYP-D4_lengths_Å": [2.104, 2.106, 2.106, 2.106, 2.106, 2.107], "ωB97M-V_bond_orders": [0.44, 0.44, 0.44, 0.44, 0.44, 0.44]}], "ωB97M-V_charges_e": {"Ir": 1.13, "NH₃, on average": 0.31}, "most_positive_proton": {"on": "N", "ωB97M-V_charge_e": 0.349, "B3LYP-D4_bond_length_Å": 1.025}, "ωB97M-V_levels_eV": {"highest filled": -10.114, "lowest empty": 0.637}, "ωB97M-V_dipole_D": 0.16, "ωB97M-V_SMD_solvation_energy_kJ_per_mol": -1794.3, "B3LYP-D4_zero_point_energy_kJ_per_mol": 629.1, "B3LYP-D4_symmetric_stretch_of_the_bonds_to_the_centre_cm⁻¹": 518, "symmetry_number": 24, "searched": {"relaxations by the learned potential": 264, "constitutions ranked by DFT": 2, "forms that DFT began to relax": 6}, "B3LYP-D4_harmonic_wavenumbers_cm⁻¹": "10i 23 39 48 86 119 198 210 212 214 223 229 252 256 264 457 459 459 503 503 518 750 752 753 807 812 822 823 826 839 844 845 857 1339 1342 1348 1353 1363 1377 1589 1591 1591 1592 1594 1597 1599 1603 1605 1610 1616 1617 3426 3426 3427 3428 3429 3430 3519 3520 3521 3521 3522 3523 3523 3524 3525 3526 3526 3526", "B3LYP-D4_atoms_Å": "Ir 0.000 0.000 0.000; N 1.758 0.210 -1.141; H 2.068 1.183 -1.234; H 2.551 -0.298 -0.734; H 1.658 -0.148 -2.097; N -0.247 2.089 0.063; H -1.231 2.370 -0.020; H 0.245 2.572 -0.697; H 0.093 2.512 0.933; N 0.247 -2.091 -0.073; H -0.400 -2.597 0.542; H 1.189 -2.386 0.206; H 0.100 -2.474 -1.013; N -1.755 -0.235 1.140; H -1.576 -0.641 2.066; H -2.435 -0.857 0.689; H -2.250 0.646 1.311; N -1.174 -0.069 -1.747; H -1.779 -0.898 -1.777; H -1.800 0.738 -1.839; H -0.620 -0.094 -2.610; N 1.172 0.058 1.748; H 1.578 0.983 1.928; H 1.966 -0.591 1.708; H 0.650 -0.191 2.595", "its_clusters_with_outer_waters": [{"hydrogen_bonds_given_to_the_outer_waters": 12, "hydrogen_bonds_taken_from_them": 0, "ωB97M-V_charge_on_them_e": 0.39, "B3LYP-D4_bonds_to_the_centre_Å": {"NH₃": [2.103, 2.105, 2.107, 2.107, 2.108, 2.109]}, "ωB97M-V_chemical_potential_less_that_with_no_outer_waters_kJ_per_mol": 0.4}], "the_first_cluster's_B3LYP-D4_atoms_Å": "Ir 0.000 0.000 0.000; N 1.354 0.522 -1.528; H 1.384 1.532 -1.714; H 2.315 0.252 -1.295; H 1.127 0.041 -2.408; N -0.652 1.996 0.188; H -0.744 2.260 1.178; H -1.572 2.152 -0.234; H -0.011 2.665 -0.259; N 0.629 -2.000 -0.182; H -0.177 -2.648 -0.190; H 1.243 -2.303 0.585; H 1.145 -2.172 -1.049; N -1.332 -0.540 1.535; H -0.910 -1.203 2.194; H -2.190 -0.980 1.199; H -1.612 0.273 2.095; N -1.482 -0.364 -1.452; H -2.279 -0.920 -1.113; H -1.882 0.501 -1.828; H -1.080 -0.864 -2.257; N 1.511 0.368 1.425; H 1.904 1.317 1.348; H 2.301 -0.275 1.316; H 1.197 0.269 2.400; O 2.313 -2.899 2.146; H 3.025 -2.320 2.461; H 2.702 -3.787 2.135; O 0.039 -2.502 3.716; H 0.812 -2.730 3.155; H -0.730 -2.995 3.345; O -1.830 -6.103 -1.453; H -1.614 -6.012 -2.395; H -1.180 -6.739 -1.116; O -1.055 2.076 3.151; H -0.532 1.424 3.674; H -1.670 2.482 3.778; O -4.364 -2.086 2.206; H -4.212 -1.246 2.666; H -3.596 -2.656 2.449; O 1.542 3.521 -1.206; H 1.506 4.447 -1.485; H 2.030 3.518 -0.350; O -2.162 -3.727 2.586; H -2.378 -4.616 2.906; H -1.980 -3.826 1.612; O 0.478 0.114 4.281; H 0.982 0.171 5.106; H 0.249 -0.842 4.161; O 2.694 3.154 1.272; H 2.353 3.742 1.965; H 3.659 3.210 1.353; O -3.867 -1.975 -0.487; H -4.643 -2.216 -1.015; H -4.168 -1.969 0.457; O -1.754 -3.698 -0.073; H -2.537 -3.167 -0.349; H -1.790 -4.541 -0.581; O 0.307 -1.425 -3.604; H 0.708 -2.304 -3.519; H 0.166 -1.312 -4.557"}], "run_times": ["a search by a learned potential (OrbMol-v2, with a cheap continuum), with single points and forces by B3LYP-D4 in C-PCM water in PySCF, 3 runs (28 atoms): 220 to 236 s each on 16 vCPUs (AMD EPYC).", "relaxation of the likeliest forms by B3LYP-D4 in C-PCM water, in PySCF, 4 runs (25 to 28 atoms): 249 to 1,084 s each on 8 vCPUs (AMD EPYC).", "a search by a learned potential (OrbMol-v2, with a cheap continuum), with single points by B3LYP-D4 in C-PCM water in PySCF (3 atoms): 18 s on 8 vCPUs (AMD EPYC).", "relaxation of the likeliest forms by B3LYP-D4 in C-PCM water, in PySCF (3 atoms): 17 s on 4 vCPUs (AMD EPYC).", "vibrations by B3LYP-D4 in C-PCM water, in PySCF, 2 runs (2 to 3 atoms): 5 to 7 s each on 4 vCPUs (AMD EPYC).", "def2-TZVPD single points in PySCF, in four functionals in SMD water, and in ωB97M-V also in C-PCM and a vacuum, 9 runs (2 to 25 atoms): 5 to 886 s each on 4 vCPUs (AMD EPYC, Intel Xeon).", "vibrations by B3LYP-D4 in C-PCM water, in PySCF, 3 runs (25 atoms): 527 to 908 s each on 16 vCPUs (AMD EPYC, Intel Xeon).", "a search of outer waters by a learned potential (OrbMol-v2, with a cheap continuum), 2 runs (61 atoms): 709 to 1,195 s each on 32 vCPUs (AMD EPYC, Intel Xeon).", "relaxation with outer waters by B3LYP-D4 in C-PCM water, in PySCF, 2 runs (61 atoms): 1,130 to 3,381 s each on 16 vCPUs (AMD EPYC).", "vibrations with outer waters by B3LYP-D4 in C-PCM water, in PySCF, 7 runs (61 atoms): 1,756 to 3,419 s each on 32 vCPUs (AMD EPYC, Intel Xeon).", "def2-TZVPD single points in PySCF, in three functionals in SMD water, 2 runs (61 atoms): 1,312 to 1,520 s each on 16 vCPUs (AMD EPYC).", "relaxation by B3LYP-D4 in C-PCM water, in PySCF (2 atoms): 17 s on 4 vCPUs (AMD EPYC)."]}